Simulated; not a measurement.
{"formula": "NbPSe", "space_group": "Immm", "property": "Bader charges", "method": {"name": "r²SCAN, with Bader's analysis of the density", "program": "our DFT code", "known_error": "In our tests on over 100 crystals, our DFT code's and VASP's mean charges of an element differed by 0.01 e in the median, and by about 0.3 e at most, in perchlorates, where our DFT code's match a calculation with all the electrons."}, "notes": ["A Bader charge is not an oxidation state: in a salt it's usually smaller, and in an alloy it also counts how the atoms share the space.", "Our own script averages the atoms' charges, and gives any maximum of the density on a bond between two like atoms of a non-metal or metalloid to those atoms.", "Electrons between the atoms, as in an electride, count as an atom's unless the density has a maximum there."], "values": {"mean_charges_e": {"Nb": 1.51, "P": -0.73, "Se": -0.78}, "mean_basin_volumes_Å3": {"Nb": 12.8, "P": 18.2, "Se": 21.7}}, "structure": {"cell": {"a": 3.515, "b": 4.834, "c": 12.423}, "sites": [["Nb", "4i", 0, 0, 0.3841], ["P", "4g", 0, 0.237, 0], ["Se", "4j", 0.5, 0, 0.2131]], "relaxed_in": "r²SCAN", "starting_structure": "a measured one from the Crystallography Open Database"}, "ground_state": {"method": "r²SCAN", "program": "our DFT code", "energy_above_hull_meV_per_atom": 57, "magnetic_order": "none"}, "run_times": {"this_property": ["Our DFT code, r²SCAN single point with Bader charges (6 atoms, 800 k-points): 19 s on 4 vCPUs (AMD EPYC)."]}}